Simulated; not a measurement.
{"formula": "Sr2Ca2As2O", "space_group": "I4/mmm", "property": "effective masses", "method": {"name": "r²SCAN+rVV10 without spin–orbit coupling or phonons, as the bare bands' conductivity masses, averaged over each edge's carriers at 300 K", "program": "The DFT code and BoltzTraP2 26.3.1", "known_error": "In our tests against HSE06 with spin–orbit coupling, r²SCAN's mean masses were 8% off for the electrons of 12 semiconductors and 13% off for the holes of nine, which were mostly too light."}, "notes": ["A carrier's mass is the harmonic mean over directions.", "The distance to the next band is the least at one k-point, among the states within 0.1 eV of the edge.", "Spin–orbit coupling splits a degenerate valence top, and can make the holes' density-of-states mass lighter.", "Coordinates of k are in the reciprocal axes of the conventional cell.", "The remaining notes are on the crystal's structure and ground state.", "The gap in r²SCAN+rVV10 is typically 20 to 30% too narrow, by our tests."], "structure": {"cell": {"a": 4.6, "c": 16.058}, "sites": [["Sr", "4e", 0, 0, 0.1702], ["Ca", "4c", 0, 0.5, 0], ["As", "4e", 0, 0, 0.3682], ["O", "2a", 0, 0, 0]], "relaxed_in": "r²SCAN+rVV10", "starting_structure": "a calculated one, made by putting other elements into a structure from the Materials Project or the Crystallography Open Database and relaxing it with the learned potential PET-OMat"}, "values": {"electron_mass_mₑ": 0.28, "electron_masses_by_direction_mₑ": {"in the ab plane": 0.21, "along c": 1.0}, "electron_density_of_states_mass_mₑ": 0.34, "effective_density_of_conduction_states_at_300_K_per_cm3": 5e+18, "conduction_bottom_at": "zone-boundary point k = (0, 0, 1)", "distance_to_the_next_conduction_band_eV": 1.02, "hole_mass_mₑ": 0.53, "hole_masses_by_direction_mₑ": {"in the ab plane": 0.36, "along c": 8.7}, "hole_density_of_states_mass_mₑ": 2.3, "effective_density_of_valence_states_at_300_K_per_cm3": 8.6e+19, "valence_top_at": "Γ", "distance_to_the_next_valence_band_eV": 0.0}, "ground_state": {"method": "r²SCAN+rVV10", "program": "dft", "energy_above_hull_meV_per_atom": 0, "magnetic_order": "none"}, "notes_on_the_results": {"notes": ["The valence band comes within 0.02 eV of its top at the zone-boundary point k = (0, 0, 1) too.", "Two bands meet at the valence top."]}, "run_times": {"this_property": ["r²SCAN+rVV10 single point with band energies, 3 runs (7 atoms, 75 k-points): from 6 s (bands at 1 k-point) to 14 s (bands at 78 k-points) on 4 vCPUs (AMD EPYC), summing to 29 s.", "r²SCAN+rVV10 single point with band energies, 4 runs (7 atoms, 75 k-points): from 6 s (bands at 249 k-points) to 9 s (bands at 170 k-points) on 16 vCPUs, summing to 28 s.", "BoltzTraP2, band interpolation and Boltzmann transport (7 atoms, 4 bands, 525 irreducible k-points): 26 s on 4 vCPUs (Intel Xeon).", "Together these used 11 vCPU-minutes."]}}